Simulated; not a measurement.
{"subject": "GaAs with F on 6.25% of the As sites (1.4×10²¹ cm⁻³)", "series": ["Dopants on 6.25% of the As sites of GaAs (1.4×10²¹ cm⁻³)", "F on As in GaAs"], "host": {"name": "GaAs", "space_group": "F-43m", "conventional_vectors_ang": {"a": [5.668, 0.0, 0.0], "b": [0.0, 5.668, 0.0], "c": [0.0, 0.0, 5.668]}, "about": "Its lattice was relaxed beforehand in our DFT code, with r²SCAN.", "conduction_edge_at": "Γ", "valence_edge_at": "Γ"}, "cell": {"about": "One neutral dopant in a periodic cell with the undoped lattice, so the dopants form an ordered array, all of them substitutional, with no pairs, clusters or compensating defects. It doesn't show whether so much can be dissolved, or how much of it would be active in a real sample. In particular, one neutral dopant can't form a negative DX centre by taking another's electron.", "formula": "Ga16As15F", "nearest_dopants_apart_ang": 9.8, "vectors_ang": [[-5.668, 5.668, 5.668], [5.668, -5.668, 5.668], [5.668, 5.668, -5.668]]}, "structure": {"method": "r²SCAN in VASP 6.6.1 (our patched build), on a k-mesh of 3×3×3, through Γ, with our own optimiser. PBEsol first relaxed 6 starts with no symmetry in a cell of 64 atoms: the dopant on its site, with its neighbours moved out or in, with a bond broken in either of two ways, and shaken. r²SCAN then relaxed the lowest few there, each with the symmetry that it nearly had, and the best once more with no symmetry and a bond stretched. That search was repeated in a cell of 32 atoms, where free electrons cost more, and its best form, if new, was tried too. The lowest, and up to five others that might be lower at this concentration, were then relaxed in this cell. A form with less symmetry is taken only if it's lower by about 0.03 eV. In r²SCAN, a dopant whose valence differs from the replaced atom's began with a moment, and unless one is given lost it, or was lower without it. A hybrid's own relaxation, which wasn't run, might trap a carrier that this leaves free.", "known_error": "The search can miss a lower form for a dopant with two or more spare electrons. ", "site": "As site, beside 4 Ga", "point_group": "mm2", "keeps_the_site's_symmetry": false, "dopant's_move_ang": 1.18, "bonds_ang": ["Ga 2.022", "Ga 2.022", "Ga 3.049", "Ga 3.049"], "the_replaced_atom's_bonds_ang": ["Ga 2.454", "Ga 2.454", "Ga 2.454", "Ga 2.454"], "atoms_near_the_dopant_ang": ["F 0.000 0.000 0.000", "Ga 1.387 0.489 -1.387", "Ga -1.387 0.489 1.387", "Ga -0.991 -2.709 -0.991", "Ga 0.991 -2.709 0.991", "As -0.037 1.750 -2.883", "As 2.883 1.750 0.037", "As -2.883 1.750 -0.037", "As 0.037 1.750 2.883", "Ga 1.509 3.161 1.509", "Ga -1.509 3.161 -1.509", "As 2.612 -1.262 2.612", "As -2.612 -1.262 -2.612", "As -2.696 -1.198 2.696", "As 2.696 -1.198 -2.696"], "other_forms": [{"energy_over_it_eV": 0.58, "site": "As site, beside 4 Ga", "point_group": "3m", "keeps_the_site's_symmetry": false, "dopant's_move_ang": 0.94, "bonds_ang": ["Ga 2.248", "Ga 2.248", "Ga 2.248", "Ga 2.951"]}], "notes": ["Here the host is distorted throughout the cell, which changes its bands too."]}, "lattice_strain": {"method": "r²SCAN in VASP 6.6.1 (our patched build): the doped cell's stress, less the undoped cell's and corrected for the plane waves' cutoff and the forces left on its atoms, over the host's stiffness. This is the strain that would free the cell, to first order, averaged over the dopant's orientations. It includes the free carriers' own effect. The bands below are at the undoped lattice, and the gap's further change is the undoped host's under this strain, in r²SCAN.", "known_error": "Against measured lattices, for 17 dopants in Si, Ge, diamond, GaAs, GaSb and two oxides, the median error in the strain over the dopants' density was 0.25 Å³, or 9%, with every sign right, which passed our check. In those oxides, Nb's in SrTiO₃ was 1% too large, and Sn's in In₂O₃ 37% too small. It has no layered host.", "mean_linear_strain_percent": -0.579, "linear_strain_over_the_dopants'_density_ang3": -4.21, "gap's_further_change_eV": 0.139}, "bands": {"method": "Each method is a self-consistent run in VASP 6.6.1 (our patched build) on the structure above, with a Gaussian smearing of 0.08 eV and no spin–orbit coupling. Our own script unfolds its orbitals by projecting them on the host's Bloch states. A doped cell's band edge is where most of the weight of the host's edge state has gone, so the dopant's own states may lie in the gap beyond it. Where the dopant splits degenerate states, an edge or valley is the mean of those that fold onto one k-point of the cell. Changes are from the same cell with no dopant, and an edge's own shift is against the mean potential at the cores of the host's atoms beyond the dopant's neighbours. A share on an atom is that of the weight within all the atoms' spheres. Carriers count as free where over half of their orbital (or 35%, if that gives a whole number of them) lies on the host's few states nearest the edge, or nearly all on its nearest dozen, and the edge itself holds some. Two filled orbitals that share one such state evenly count as one. The plane waves reach 430 eV, with the PAW files As_GW, F and Ga_d_GW. Levels are from the doped cell's valence edge, and their ranges are over the k-points that were run. The dopant's own are the states with over a quarter of their weight on it, within the energies that were looked at.", "known_error": "Which of a dopant's carriers are bound, and its own levels, weren't checked against measurements, and one dopant in a cell can't be a mixture of charge states. Mo on 6.25% of In₂O₃'s In sites has no free electrons here in HSE06, though measured Mo-doped films have 2 to 5×10²⁰ cm⁻³. In our tests on F in ZnO and Al in Si, a cutoff of 620 eV with finer grids moved the meta-GGAs' change of gap, Fermi level and mass by at most 1%. For Al in 54 atoms of Si, a finer k-mesh moved HSE06's by 3%, 1% and under 1%. The array's shape matters. For 147 dopants in two shapes of cell, scaled to one concentration, r²SCAN's change of gap differed by a median of 0.012 eV (28% of it), and for one in ten by over 0.04 eV, or more than its own size. ", "HSE06, a screened hybrid": {"k_mesh": "2×2×2, shifted off Γ", "spin": "It was run without spin.", "outcome": "It gives no free carriers.", "undoped_gap_eV": 1.3, "gap_change_eV": 0.355, "conduction_edge": {"shift_eV": 0.178, "weight_kept_percent": 57, "on_the_dopant_percent": 0.2, "split_between": [{"shift_eV": 0.178, "weight_percent": 57}, {"shift_eV": 0.65, "weight_percent": 11}]}, "valence_edge": {"shift_eV": -0.177, "weight_kept_percent": 75, "on_the_dopant_percent": 0.6, "split_between": [{"shift_eV": -0.299, "weight_percent": 48}, {"shift_eV": 0.033, "weight_percent": 28}]}, "gap_between_the_cell's_filled_and_empty_bands_at_the_k_points_run_eV": 1.427, "next_valleys": [{"band": "conduction", "at": "L", "from_the_edge_when_undoped_eV": 0.414, "change_eV": -0.182}], "notes": ["The cell's own gap is narrower than that between these edges, since other states lie between them."]}, "r²SCAN, a meta-GGA": {"k_mesh": "6×6×6, shifted off Γ", "spin": "It was run without spin.", "outcome": "It gives no free carriers.", "gap_change_eV": 0.398, "conduction_edge": {"shift_eV": 0.213, "weight_kept_percent": 56, "on_the_dopant_percent": 0.2, "split_between": [{"shift_eV": -2.124, "weight_percent": 8}, {"shift_eV": 0.213, "weight_percent": 56}, {"shift_eV": 0.709, "weight_percent": 11}]}, "valence_edge": {"shift_eV": -0.186, "weight_kept_percent": 74, "on_the_dopant_percent": 0.7, "split_between": [{"shift_eV": -0.299, "weight_percent": 47}, {"shift_eV": 0.012, "weight_percent": 27}]}, "gap_between_the_cell's_filled_and_empty_bands_at_the_k_points_run_eV": 0.937, "next_valleys": [{"band": "conduction", "at": "L", "from_the_edge_when_undoped_eV": 0.411, "change_eV": -0.215}], "notes": ["The cell's own gap is narrower than that between these edges, since other states lie between them."]}, "TASK, a meta-GGA made for band gaps": {"k_mesh": "6×6×6, shifted off Γ", "spin": "It was run without spin.", "outcome": "It gives no free carriers.", "gap_change_eV": 0.31, "conduction_edge": {"shift_eV": 0.138, "weight_kept_percent": 61, "on_the_dopant_percent": 0.2, "split_between": [{"shift_eV": -2.591, "weight_percent": 7}, {"shift_eV": 0.138, "weight_percent": 61}, {"shift_eV": 0.749, "weight_percent": 11}]}, "valence_edge": {"shift_eV": -0.172, "weight_kept_percent": 76, "on_the_dopant_percent": 0.6, "split_between": [{"shift_eV": -0.301, "weight_percent": 48}, {"shift_eV": 0.048, "weight_percent": 28}]}, "gap_between_the_cell's_filled_and_empty_bands_at_the_k_points_run_eV": 1.297, "next_valleys": [{"band": "conduction", "at": "L", "from_the_edge_when_undoped_eV": 0.34, "change_eV": -0.055}], "impurity_bands_in_the_gap": [{"mean_eV": 1.78, "range_eV": [1.52, 2.22], "filled_percent": 0, "on_the_dopant_percent": 1, "on_its_neighbours_percent": 42, "can_hold_electrons": 2}], "energies_looked_at_eV": [-1.0, 5.2], "notes": ["The cell's own gap is narrower than that between these edges, since other states lie between them."]}, "LAK, a meta-GGA made for gaps and bonding": {"k_mesh": "6×6×6, shifted off Γ", "spin": "It was run without spin.", "outcome": "It gives no free carriers.", "gap_change_eV": 0.236, "conduction_edge": {"shift_eV": 0.069, "weight_kept_percent": 50, "on_the_dopant_percent": 0.3, "split_between": [{"shift_eV": 0.069, "weight_percent": 50}, {"shift_eV": 0.529, "weight_percent": 17}]}, "valence_edge": {"shift_eV": -0.167, "weight_kept_percent": 75, "on_the_dopant_percent": 0.7, "split_between": [{"shift_eV": -0.285, "weight_percent": 47}, {"shift_eV": 0.037, "weight_percent": 28}]}, "gap_between_the_cell's_filled_and_empty_bands_at_the_k_points_run_eV": 1.178, "next_valleys": [{"band": "conduction", "at": "L", "from_the_edge_when_undoped_eV": 0.276, "change_eV": -0.009}], "notes": ["The cell's own gap is narrower than that between these edges, since other states lie between them."]}, "agreement": "The methods agree on the number of free carriers. At the undoped lattice the gap widens in HSE06, r²SCAN, TASK and LAK."}, "run_times": ["PBEsol relaxation of a doped cell in VASP, 12 runs (32 to 64 atoms): 111 to 908 s each on 8 vCPUs (AMD EPYC).", "r²SCAN relaxation of a doped cell in VASP, 6 runs (32 to 64 atoms): 686 to 6,635 s each on 32 vCPUs (AMD EPYC, Intel Xeon).", "r²SCAN relaxation of a doped cell in VASP, 7 runs (32 atoms): 891 to 1,906 s each on 16 vCPUs (AMD EPYC, Intel Xeon).", "r²SCAN bands of the doped cell in VASP (32 atoms): 689 s on 32 vCPUs (Intel Xeon).", "r²SCAN stress of the doped cell in VASP (32 atoms): 1,773 s on 32 vCPUs (AMD EPYC).", "r²SCAN stress of the undoped cell in VASP (32 atoms): 564 s on 16 vCPUs (Intel Xeon).", "r²SCAN bands of the undoped cell in VASP (32 atoms): 612 s on 16 vCPUs (AMD EPYC).", "TASK bands of the doped cell in VASP (32 atoms): 750 s on 32 vCPUs (AMD EPYC).", "TASK bands of the undoped cell in VASP (32 atoms): 593 s on 16 vCPUs (AMD EPYC).", "LAK bands of the doped cell in VASP (32 atoms): 1,151 s on 32 vCPUs (Intel Xeon).", "LAK bands of the undoped cell in VASP (32 atoms): 510 s on 16 vCPUs (Intel Xeon).", "HSE06 bands of the doped cell in VASP (32 atoms): 1,818 s on 32 vCPUs (AMD EPYC).", "HSE06 bands of the undoped cell in VASP (32 atoms): 886 s on 32 vCPUs (AMD EPYC)."]}